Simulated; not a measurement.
{"formula": "SrO2", "space_group": "Pnma", "property": "Bader charges", "method": {"name": "r²SCAN, with Bader's analysis of the density", "program": "our DFT code", "known_error": "In our tests on over 100 crystals, our DFT code's and VASP's mean charges of an element differed by 0.01 e in the median, and by about 0.3 e at most, in perchlorates, where our DFT code's match a calculation with all the electrons."}, "notes": ["A Bader charge is not an oxidation state: in a salt it's usually smaller, and in an alloy it also counts how the atoms share the space.", "Our own script averages the atoms' charges, and gives any maximum of the density on a bond between two like atoms of a non-metal or metalloid to those atoms.", "The remaining notes are on the crystal's structure and ground state.", "The crystal's structure is within 0.1 Å of space group Immm.", "The gap in r²SCAN is typically 20 to 30% too narrow, by our tests."], "caution": "The crystal's structure or ground state is in some doubt; see the notes after the results.", "structure": {"cell": {"a": 8.462, "b": 4.895, "c": 4.402}, "sites": [["Sr", "4c", 0.125, 0.25, 0.2428], ["O", "4c", 0.3706, 0.25, 0.5742], ["O", "4c", 0.3797, 0.25, 0.9137]], "relaxed_in": "r²SCAN", "starting_structure": "a calculated one from the Alexandria database"}, "values": {"mean_charges_e": {"Sr": 1.63, "O": -0.81}, "mean_basin_volumes_Å3": {"Sr": 16.8, "O": 14.4}}, "ground_state": {"method": "r²SCAN", "program": "our DFT code", "energy_above_hull_meV_per_atom": 23, "magnetic_order": "none"}, "notes_on_the_results": {"notes": ["The remaining notes are on the crystal's structure and ground state.", "The crystal's relaxation moved far from the starting structure.", "The crystal lies 23 meV per atom above another structure of this formula, one from OQMD in space group C2/c.", "Another structure of this formula, a measured one (COD 1010114) in space group I4/mmm, lies 13 meV per atom below the crystal."]}, "run_times": {"this_property": ["Our DFT code, r²SCAN single point with Bader charges (12 atoms, 216 k-points): 13 s on 4 vCPUs (AMD EPYC)."]}}